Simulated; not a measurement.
{"formula": "BaAg2BiP", "space_group": "P4/nmm", "property": "optical response and colour of a metal", "method": {"name": "r²SCAN+rVV10", "program": "dft", "known_error": "In our tests on 21 metals, its reflectance near 633 nm missed the measured one by 4 percentage points in the median, but by 19 to 28 in copper, TiN and AuAl₂, and in an earlier test by 38 in VN."}, "notes": ["The spectrum is that of independent particles, without local fields or spin–orbit coupling. The free electrons' damping isn't calculated, but taken as 0.1 eV. The transitions between bands are smeared by 0.1 eV, and their lifetimes, which would smooth peaks and dips, are left out.", "A reflectance is a flat surface's at normal incidence, and the colour is that of its mirror reflection in daylight. They and ε are means over polarisations. The film is free-standing and has that mean ε, and the sunlight is AM1.5G. The sphere is far smaller than the wavelength, and a value for a range is a mean over photon energy. The dip is the lowest clear local minimum from 390 to 750 nm, and its place is only rough.", "r²SCAN+rVV10 puts the filled d bands of Ag too high, so any transitions from them begin too low, in a true metal by some tenths of an eV.", "The lowest plasmon is taken as the first energy at which ε₁ rises through zero with an ε₂ under 2, or under 5 if that zero is sharp. The strongest peak of energy loss can lie far higher. Over 8 eV ε₁ often grazes zero, so the plasmon can be many eV wide, and another zero could have counted. Its energy hasn't been tested against measurement."], "values": {"unscreened_plasma_energy_of_free_electrons_eV": 4.46, "least_unscreened_plasma_energy_over_polarisations_eV": 1.05, "polarisation_of_plasmon_and_onset": "across c", "lowest_plasmon_eV": 11.86, "interband_onset_eV": null, "reflectance_percent": {"450 nm": 44, "550 nm": 36, "633 nm": 31, "650 nm": 31}, "permittivity_at_633_nm": {"ε1": 8.5, "ε2": 6.2}, "dip_in_reflectance": {"wavelength_nm": 660, "reflectance_percent": 31}, "interband_ε2": {"0.5 eV": 24, "0.75 eV": 18, "1 eV": 9.8, "1.25 eV": 6.8, "1.5 eV": 5.9, "2 eV": 6.7, "3 eV": 16, "5 eV": 6.2}, "colour_CIELAB": {"L*": 67, "a*": -2, "b*": -9, "C*": 9}, "sunlight_absorbed_by_an_opaque_piece_percent": 50, "daylight_through_a_10_nm_film_percent": 39, "width_of_hyperbolic_range_eV": 0.78, "absorption_of_a_small_sphere_in_water_um2_per_um3": {"400 to 700 nm": 13, "700 to 1350 nm": 10}, "mean_interband_ε2_from_800_to_2500_nm": 13}, "structure": {"origin_choice": 2, "cell": {"a": 4.65, "c": 11.474}, "sites": [["Ba", "2c", 0.25, 0.25, 0.2159], ["Ag", "2a", 0.75, 0.25, 0], ["Ag", "2c", 0.25, 0.25, 0.6659], ["Bi", "2b", 0.75, 0.25, 0.5], ["P", "2c", 0.25, 0.25, 0.8797]], "relaxed_in": "r²SCAN+rVV10", "starting_structure": "a calculated one from the Open Quantum Materials Database"}, "ground_state": {"method": "r²SCAN+rVV10", "program": "dft", "energy_above_hull_meV_per_atom": 37, "magnetic_order": "none"}, "notes_on_the_results": {"notes": ["The free electrons' plasma energy is 4.46 eV (5.4 across c and 1.1 along c). The plasmon is given for light polarised across c, where the crystal conducts best. That polarisation's ε₁ first rises through zero at 1.80 eV, but with an ε₂ of 4.8 that is too damped to count as a plasmon. With such a loss a zero counts only if its width is under a fifth of its energy, and this one's width is 0.48 eV. The lowest zero that is sharp, or has little loss, is the plasmon at 11.86 eV.", "Up to 8 eV, the mean ε₂ of the transitions between bands has local peaks of 29 at 0.6 eV and 16 at 2.9 eV. For light polarised across c, the ε₂ of the transitions between bands is already over 1 at 0.3 eV, the lowest energy that is looked at, so no onset is given. A clear window, in which it stays under 1 just above the plasmon, is looked for only where the plasmon lies under 5 eV.", "At 633 nm, by axis, ε is 2.9 + 5.6i across c and 20 + 7.4i along c. Depending on the polarisation, it reflects 26% across c and 42% along c, a contrast of 16 points.", "Between 0.5 and 5 eV, a small sphere of it in water absorbs with its most prominent peak at 1.68 eV, where its cross-section for each volume is 26 μm² per μm³ and ε is −2.8 + 4.7i for the polarisation that absorbs most. By 5 eV that cross-section has risen further, to 72. The sphere's plasmon needs ε₁ near −3.5 and a small ε₂.", "From 0.79 eV to 1.57 eV the crystal is hyperbolic: ε₁ is negative for one polarisation and positive for another, and in both larger in size than ε₂. The loss matters least at 0.96 eV, where ε is −29 + 16i across c and 11 + 5.9i along c. Its lower end is set by the positive ε₁, and just beyond it ε is 9.0 + 9.4i along c. Its upper end is set by the negative ε₁, and just beyond it ε is −5.3 + 5.3i across c. The next widest such range is from 0.32 to 0.56 eV."]}, "run_times": {"this_property": ["r²SCAN+rVV10 single point with independent-particle optics (10 atoms, 256 k-points, 128-point k-mesh for the optics, 149 bands, k·p interpolation between the k-points): 1.8 min on 4 vCPUs (AMD EPYC)."]}}